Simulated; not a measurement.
{"formula": "LaTi6O12", "space_group": "Cm", "property": "band gap", "method": {"name": "HSE06, without phonons or spin–orbit coupling", "program": "dft", "known_error": "In our tests on seven magnetic oxides of Ti or V, HSE06's gap was 0.9 to 2.2 eV wider than the measured one."}, "notes": ["Whether the gap is direct is left open, since the calculated cell is nearly 3 copies of a smaller one, whose bands it folds together.", "HSE06 can hold up moments and open a false gap in a compound that is really a metal, as many with one d electron or a mixed valence are.", "The remaining notes are on the crystal's structure and ground state.", "r²SCAN+U can choose the wrong magnetic order, or give one to a crystal that really has none.", "A U can give moments to a compound with one d electron that really has none, as it does the metal SrVO₃, and VO₂, whose ions really pair.", "With a U, an order of the d orbitals can distort a crystal far more than it really does."], "caution": "The crystal's structure or ground state is in some doubt; see the notes after the results.", "structure": {"cell": {"a": 13.691, "b": 9.012, "c": 9.476, "beta": 130.76}, "sites": [["La", "4b", 0, 0.2352, 0], ["Ti", "2a", 0.1593, 0, 0.8387], ["Ti", "2a", 0.3625, 0, 0.5547], ["Ti", "2a", 0.6489, 0, 0.4782], ["Ti", "2a", 0.8312, 0, 0.1953], ["Ti", "4b", 0.1368, 0.1587, 0.4803], ["Ti", "4b", 0.1611, 0.3306, 0.8273], ["Ti", "4b", 0.342, 0.1671, 0.2064], ["Ti", "4b", 0.3507, 0.3356, 0.5455], ["O", "2a", 0.1349, 0, 0.6169], ["O", "2a", 0.1689, 0, 0.3689], ["O", "2a", 0.209, 0, 0.0878], ["O", "2a", 0.4537, 0, 0.2747], ["O", "2a", 0.5453, 0, 0.7635], ["O", "2a", 0.7876, 0, 0.9486], ["O", "2a", 0.8448, 0, 0.6884], ["O", "2a", 0.8634, 0, 0.4255], ["O", "4b", 0.0397, 0.1774, 0.7705], ["O", "4b", 0.135, 0.3347, 0.6096], ["O", "4b", 0.1552, 0.3273, 0.3499], ["O", "4b", 0.2005, 0.3234, 0.0822], ["O", "4b", 0.2954, 0.1777, 0.9496], ["O", "4b", 0.3351, 0.1761, 0.6762], ["O", "4b", 0.3649, 0.1735, 0.4197], ["O", "4b", 0.4574, 0.3293, 0.2674]], "relaxed_in": "r²SCAN+U (U = 1.4 eV on Ti)", "starting_structure": "a calculated one from the Materials Project"}, "values": {"band_gap_eV": 1.15, "gap_type": null, "least_direct_gap_eV": null, "sizes_of_the_largest_moments_within_atomic_spheres_μB": {"Ti": 0.64}}, "ground_state": {"method": "r²SCAN+U", "program": "dft", "energy_above_hull_meV_per_atom": 62, "band_gap_eV": 0.6, "magnetic_order": "ferromagnetic", "kind_of_order_is_decided_in_this_method": false}, "notes_on_the_results": {"notes": ["The remaining notes are on the crystal's structure and ground state.", "The crystal's relaxation began in space group C2/m with 38 atoms in the primitive cell, and didn't keep that symmetry.", "Learned potentials relaxed some other structures of this formula and put them higher, and DFT didn't calculate them, so one may still be lower.", "The magnetic order is undecided, since the lowest states are too close to rank with confidence.", "The gap depends on the order: in r²SCAN+U and on the same k-points, another state, with opposed spins and no net moment, has a gap that is 0.05 eV wider."]}, "run_times": {"this_property": ["HSE06 single point with band energies (38 atoms, 16 k-points, bands at 6 k-points, spin-polarised): 2.7 min on 16 vCPUs (AMD EPYC)."]}}